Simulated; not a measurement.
{"formula": "La2Ag2O2TeS", "space_group": "P4mm", "property": "spin–orbit splittings at the band edges", "method": {"name": "r²SCAN with spin–orbit coupling", "program": "dft", "known_error": "In our tests on 11 semiconductors with no atom heavier than tellurium, r²SCAN's split-off energies were typically 5% under the measured ones (in Carrier and Wei, arXiv:cond-mat/0403409), while its gaps are usually too narrow, and its spin splittings have had only one test against measurement (Sakano et al., arXiv:1205.3005)."}, "notes": ["The bands, and so the gap, were made self-consistent with spin–orbit coupling, with no atom moved.", "The remaining notes are on the crystal's structure and ground state.", "r²SCAN puts Cu's and Ag's filled d levels too high, so such a compound's gap is typically 0.6 to 1.1 eV too narrow, and can close.", "With spin–orbit coupling a gap in r²SCAN is usually too narrow, so it needn't be nearer the real one than the gap without."], "values": {"r²SCAN_gap_without_the_coupling_eV": 1.54, "r²SCAN_gap_with_the_coupling_eV": 1.37, "valence_top_at": "Γ", "conduction_bottom_at": "Γ", "valence_spin_splitting_meV": 0, "valence_spin_splitting_coefficient_α_eV_Å": 0.09, "conduction_spin_splitting_meV": 0, "conduction_spin_splitting_coefficient_α_eV_Å": 0.09}, "structure": {"cell": {"a": 4.154, "c": 9.546}, "sites": [["Ag", "2c", 0.5, 0, 0], ["La", "1a", 0, 0, 0.3389], ["La", "1b", 0.5, 0.5, 0.589], ["O", "2c", 0.5, 0, 0.4658], ["Te", "1a", 0, 0, 0.7891], ["S", "1b", 0.5, 0.5, 0.1791]], "relaxed_in": "r²SCAN", "starting_structure": "a calculated one from the Open Quantum Materials Database"}, "ground_state": {"method": "r²SCAN", "program": "dft", "energy_above_hull_meV_per_atom": 39, "magnetic_order": "none"}, "notes_on_the_results": {"notes": ["Without the coupling, neither edge is a threefold level that lies clear of the other bands, so no split-off energy is given.", "Spins at the valence edge: the band's two branches lie within 1 meV of each other. Near Γ they part by 2αk, with a linear coefficient α of 0.09 eV Å across [0 0 1] and next to nothing along it. The two branches carry next to no spin.", "Spins at the conduction edge: the band's two branches lie within 1 meV of each other. Near Γ they part by 2αk, with a linear coefficient α of 0.09 eV Å across [0 0 1] and next to nothing along it. The spins circle round the point at right angles to k, in Rashba's pattern. Their component along any one axis makes up at most 50% of their squared length, with each direction of k weighted by its splitting squared. Rashba's pattern makes up 100% of the spins' squared length, with the same weights."]}, "run_times": {"this_property": ["r²SCAN+SOC single point with band energies (8 atoms, 64 k-points, with a search for the band edges over many further k-points): 28 s on 16 vCPUs (AMD EPYC)."]}}